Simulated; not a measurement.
{"material": "amorphous SiO₂/largely crystalline HfO₂ with an oxide layer of 75% Gd and 25% In", "family": "dipole layers between amorphous silica and largely crystalline hafnia", "design": {"dopant": "Gd", "codopant": "In", "share": 25}, "added_cations_1e14_per_cm2": {"Gd": 5.44, "In": 1.81}, "method": "Learned potentials made this structure. NEP89 quenched the two films, and PET-MAD relaxed them, and then, with every mass set to 25 u, melted the middle of the stack at 5000 K, held it at 3200 K for 4.5 ps, cooled it to 1400 K in 9 ps and then to 100 K, and relaxed it. r²SCAN in VASP at 420 eV (PAW, Γ point, dipole correction) then relaxed it for up to 12 steps, towards 0.12 eV/Å. Atoms tagged 0 stayed where the potentials put them, and those tagged 2 moved as one body. A threshold shift is the vacuum step of a blank, which is the same stack with a layer of HfO₂, less this stack's. The learned potential is poor for open 4f shells, so it melted Y in place of Gd, and only the DFT relaxation tells the two apart. There Gd is trivalent, with its 4f electrons held in the core, so their levels are left out of the gap. Our DFT code has no PAW file of Eu, Gd or Yb with 4f in the core, so VASP calculated these cells. The undoped ones are our DFT code's.", "check_against_measurements": "This method missed its check: for six elements, differences between mean shifts were 0.32 V off, where 0.25 was allowed and predicting no change gives 0.44. That supports a large change's direction, and not its size. The other quantities are unchecked. Measured with Gd alone, in other stacks: about −0.35 V from a cap of unknown dose, though +0.11 V without the gate's silicon overlayer (Caraveo-Frescas et al., Applied Physics Letters, 2012). No measured shift was compared for In.", "limits": "There is no silicon channel, gate metal or fixed charge, and the layer was put at the interface by hand. The potentials have no explicit long-range electrostatics. PET-MAD's energies favour large dipoles more than r²SCAN's do, so it probably exaggerates differences between layers. The slab's free faces can set its gap. The melt's height is fixed by an assumed volume for each oxide, which the added thickness mostly repeats.", "note": "This is one small glass. Its step scatters from glass to glass by 0.6 to 1.2 V, depending on the layer, so only the mean of many is a prediction. A state's shares are of its weight inside VASP's PAW spheres, and another division would give other shares.", "zero_of_the_shifts": "The blank only adds HfO₂ to HfO₂, which should shift nothing, yet its vacuum step lies 0.26 ± 0.05 V from that of the stack with no layer, for an unknown cause. So the zero of these shifts is unsure by about that much, and those from the blank were mostly more negative than the measured ones.", "threshold_shift_of_all_cells_V": {"mean": -0.324, "standard_error": 0.075, "cells": 127, "mean_from_the_stack_with_no_layer": -0.064}, "r2SCAN": {"vacuum_step_hafnia_less_silica_eV": -1.965, "slab_gap_eV": 3.485, "highest_filled_state_shares": {"Si": 0.0, "O": 0.91, "Hf": 0.08, "In": 0.0, "Gd": 0.01}, "lowest_empty_state_shares": {"Si": 0.04, "O": 0.43, "Hf": 0.03, "In": 0.45, "Gd": 0.04}, "threshold_shift_V": -0.34, "largest_force_left_eV_per_angstrom": 0.062, "dopants": {"Gd": {"effective_coordination_number": 5.02, "oxygen_bond_angstrom": 2.288, "share_of_its_oxygens_on_Si": 0.63, "share_of_its_oxygens_on_Hf": 0.67}, "In": {"effective_coordination_number": 3.68, "oxygen_bond_angstrom": 2.07, "share_of_its_oxygens_on_Si": 0.88, "share_of_its_oxygens_on_Hf": 0.12}}, "Si_O_Si_bridges": 35, "oxygens_on_one_Si": 26, "O_O_bonds": 0}, "structure_from_the_learned_potentials": {"cell_angstrom": [10.5, 10.5, 29.0], "elements": "Si O Si Si Si O O Si O O Si O O O O O Si O Si O O O O Si O Si Si O O O O Si O O O Si Si Si O O O Si Si Si Si O Si O O O O O O Si O O Si O O O O O O O O O Si O O Si O O Hf Hf O O O O Hf O Hf O O O O O O O Hf O O O O Hf Hf O O O Hf Hf O O Hf Hf O O O Hf O O O O O O O Hf Hf O Hf O O O O O O O O Hf O Hf O Hf Hf O O Hf O Hf O Hf O Hf Hf O O In O In O O O Gd Gd Gd O O Gd Gd O O Gd O O O", "tags": "00010100000110000111010101100011010000111011011010101100001101001110101121222121112211121121222212212221221122112221221111221112121121122122111111111111111111111111", "positions_angstrom": [[4.517, 4.554, 6.077], [3.075, 4.313, 6.77], [4.161, 9.939, 6.094], [5.273, 6.078, 13.39], [8.043, 7.101, 6.16], [4.227, 0.48, 10.116], [4.951, 3.144, 5.42], [3.866, 0.668, 8.575], [1.1, 3.578, 8.437], [8.564, 9.489, 8.525], [5.426, 1.963, 6.437], [9.877, 3.652, 16.203], [1.105, 3.944, 12.228], [9.339, 2.092, 8.165], [1.422, 2.11, 6.33], [8.844, 5.83, 5.563], [1.598, 0.598, 6.91], [4.397, 10.343, 12.65], [3.409, 0.384, 11.528], [8.523, 0.467, 10.734], [9.036, 8.365, 6.222], [6.284, 3.393, 10.585], [6.899, 2.22, 7.003], [10.349, 8.628, 14.351], [2.257, 0.732, 8.389], [6.112, 4.99, 10.816], [8.915, 9.53, 10.122], [7.51, 6.721, 7.657], [4.508, 1.939, 7.791], [8.569, 0.456, 6.268], [3.951, 6.888, 13.91], [0.97, 8.805, 11.525], [5.689, 4.797, 7.184], [4.966, 5.356, 11.94], [2.621, 10.382, 5.875], [6.006, 6.187, 7.956], [9.541, 4.578, 6.279], [8.461, 1.982, 6.784], [5.772, 4.91, 14.406], [5.736, 5.877, 9.505], [10.496, 9.116, 10.256], [9.264, 9.726, 7.058], [2.068, 2.714, 12.861], [7.643, 8.357, 15.721], [1.624, 3.633, 6.884], [2.885, 1.917, 11.734], [8.493, 3.005, 16.758], [5.227, 0.574, 5.622], [7.521, 5.546, 11.38], [0.638, 4.596, 6.019], [6.755, 7.084, 15.973], [5.017, 7.252, 7.235], [2.086, 9.959, 11.483], [2.479, 3.82, 16.3], [9.304, 4.631, 7.912], [4.519, 5.859, 5.086], [5.155, 7.275, 5.609], [0.322, 10.137, 7.103], [8.786, 5.457, 17.963], [5.222, 1.071, 15.199], [6.736, 7.377, 5.225], [1.598, 7.365, 11.769], [4.384, 8.617, 5.187], [4.37, 9.854, 7.733], [1.525, 4.902, 15.5], [9.698, 3.668, 10.374], [9.965, 4.151, 12.009], [8.979, 3.137, 5.762], [2.359, 2.148, 16.178], [10.008, 3.449, 8.797], [3.139, 3.599, 13.716], [0.157, 9.765, 15.46], [3.668, 2.884, 22.394], [2.034, 6.854, 19.676], [8.911, 1.473, 21.909], [3.67, 1.512, 23.868], [1.92, 4.002, 22.092], [10.164, 10.499, 19.503], [0.169, 2.887, 22.389], [3.011, 9.627, 15.691], [5.418, 2.055, 19.533], [5.145, 1.701, 17.59], [5.416, 1.473, 21.908], [3.666, 6.772, 23.839], [5.532, 3.952, 18.811], [0.52, 8.171, 20.192], [7.098, 0.558, 18.905], [1.923, 9.258, 22.08], [5.306, 5.464, 20.047], [8.782, 2.89, 18.398], [7.168, 4.332, 23.913], [4.041, 4.19, 16.312], [3.665, 4.33, 23.914], [0.171, 8.142, 22.36], [5.416, 5.48, 23.478], [8.917, 3.999, 22.097], [6.855, 9.608, 15.003], [3.674, 9.568, 23.898], [8.921, 0.217, 23.486], [1.606, 8.368, 16.529], [5.416, 4.0, 22.102], [0.17, 4.332, 23.907], [7.171, 8.138, 22.364], [3.534, 0.498, 17.224], [0.167, 6.772, 23.832], [5.414, 6.727, 21.886], [3.692, 2.784, 20.353], [8.878, 4.565, 19.739], [5.425, 9.256, 22.083], [1.92, 6.732, 21.882], [3.476, 8.172, 20.241], [5.363, 6.726, 18.585], [7.165, 1.514, 23.87], [0.172, 9.569, 23.898], [0.17, 1.513, 23.859], [6.657, 0.435, 16.672], [3.672, 8.139, 22.362], [7.165, 6.772, 23.841], [8.225, 7.057, 12.366], [1.967, 9.675, 18.027], [0.412, 5.368, 19.414], [1.772, 4.08, 17.769], [8.912, 6.728, 21.883], [7.175, 9.569, 23.903], [7.261, 2.716, 20.377], [7.275, 5.397, 20.343], [5.138, 9.643, 17.186], [1.92, 5.48, 23.471], [8.017, 9.154, 17.111], [7.166, 2.886, 22.395], [10.448, 2.941, 20.319], [1.891, 3.512, 19.677], [8.918, 5.48, 23.473], [3.968, 0.227, 19.392], [7.294, 8.377, 20.209], [5.423, 0.218, 23.487], [1.924, 1.475, 21.907], [0.204, 5.49, 17.237], [8.92, 9.257, 22.081], [1.924, 0.218, 23.484], [9.844, 5.699, 12.505], [8.76, 1.372, 19.767], [1.824, 10.426, 19.861], [7.058, 3.528, 16.337], [8.845, 7.959, 14.564], [4.944, 3.032, 14.753], [10.315, 7.5, 17.209], [7.88, 2.288, 11.112], [8.538, 1.418, 16.284], [10.359, 9.016, 12.792], [6.406, 7.256, 13.201], [1.957, 5.937, 13.35], [0.264, 1.518, 15.507], [9.108, 8.441, 18.982], [3.169, 5.233, 19.993], [1.05, 1.77, 13.641], [5.413, 8.868, 19.256], [5.929, 5.321, 16.854], [2.192, 6.814, 17.644], [1.864, 1.627, 18.887], [4.76, 9.218, 14.352], [8.132, 8.361, 10.949], [8.952, 3.106, 12.686], [1.017, 7.526, 14.671]]}, "structure_after_r2SCAN": {"cell_angstrom": [10.5, 10.5, 29.0], "elements": "Si O Si Si Si O O Si O O Si O O O O O Si O Si O O O O Si O Si Si O O O O Si O O O Si Si Si O O O Si Si Si Si O Si O O O O O O Si O O Si O O O O O O O O O Si O O Si O O Hf Hf O O O O Hf O Hf O O O O O O O Hf O O O O Hf Hf O O O Hf Hf O O Hf Hf O O O Hf O O O O O O O Hf Hf O Hf O O O O O O O O Hf O Hf O Hf Hf O O Hf O Hf O Hf O Hf Hf O O In O In O O O Gd Gd Gd O O Gd Gd O O Gd O O O", "tags": "00010100000110000111010101100011010000111011011010101100001101001110101121222121112211121121222212212221221122112221221111221112121121122122111111111111111111111111", "positions_angstrom": [[4.517, 4.554, 6.077], [3.075, 4.313, 6.77], [4.161, 9.939, 6.094], [5.324, 6.088, 13.371], [8.043, 7.101, 6.16], [4.279, 0.476, 10.098], [4.951, 3.144, 5.42], [3.866, 0.668, 8.575], [1.1, 3.578, 8.437], [8.564, 9.489, 8.525], [5.426, 1.963, 6.437], [9.882, 3.675, 16.192], [1.114, 3.927, 12.193], [9.339, 2.092, 8.165], [1.422, 2.11, 6.33], [8.844, 5.83, 5.563], [1.598, 0.598, 6.91], [4.406, 10.402, 12.651], [3.44, 0.398, 11.491], [8.581, 0.464, 10.755], [9.036, 8.365, 6.222], [6.302, 3.388, 10.612], [6.899, 2.22, 7.003], [10.41, 8.624, 14.279], [2.257, 0.732, 8.389], [6.128, 4.992, 10.807], [8.951, 9.532, 10.112], [7.51, 6.721, 7.657], [4.508, 1.939, 7.791], [8.569, 0.456, 6.268], [4.002, 6.884, 13.909], [1.022, 8.802, 11.446], [5.689, 4.797, 7.184], [4.984, 5.378, 11.925], [2.621, 10.382, 5.875], [6.006, 6.187, 7.956], [9.541, 4.578, 6.279], [8.461, 1.982, 6.784], [5.837, 4.902, 14.359], [5.736, 5.87, 9.501], [10.534, 9.12, 10.194], [9.264, 9.726, 7.058], [2.093, 2.702, 12.796], [7.718, 8.386, 15.658], [1.624, 3.633, 6.884], [2.883, 1.925, 11.64], [8.517, 2.976, 16.722], [5.227, 0.574, 5.622], [7.545, 5.554, 11.354], [0.638, 4.596, 6.019], [6.813, 7.12, 15.906], [5.017, 7.252, 7.235], [2.149, 9.939, 11.41], [2.52, 3.812, 16.266], [9.304, 4.631, 7.912], [4.519, 5.859, 5.086], [5.155, 7.275, 5.609], [0.322, 10.137, 7.103], [8.81, 5.496, 17.991], [5.298, 1.073, 15.131], [6.736, 7.377, 5.225], [1.634, 7.347, 11.664], [4.384, 8.617, 5.187], [4.37, 9.854, 7.733], [1.548, 4.88, 15.473], [9.695, 3.669, 10.372], [9.976, 4.15, 12.001], [8.979, 3.137, 5.762], [2.417, 2.139, 16.144], [10.008, 3.449, 8.797], [3.168, 3.574, 13.658], [0.182, 9.738, 15.421], [3.658, 2.836, 22.321], [2.045, 6.806, 19.634], [8.902, 1.425, 21.835], [3.661, 1.463, 23.795], [1.911, 3.953, 22.018], [10.16, 10.476, 19.476], [0.16, 2.839, 22.316], [3.021, 9.614, 15.661], [5.415, 2.019, 19.462], [5.129, 1.679, 17.526], [5.407, 1.425, 21.835], [3.656, 6.723, 23.766], [5.537, 3.908, 18.779], [0.534, 8.128, 20.134], [7.078, 0.555, 18.839], [1.914, 9.21, 22.007], [5.306, 5.416, 19.998], [8.783, 2.882, 18.36], [7.159, 4.284, 23.839], [4.077, 4.189, 16.253], [3.656, 4.281, 23.841], [0.162, 8.093, 22.287], [5.407, 5.431, 23.405], [8.907, 3.95, 22.024], [6.947, 9.646, 14.947], [3.665, 9.519, 23.825], [8.912, 0.169, 23.413], [1.626, 8.349, 16.483], [5.407, 3.951, 22.029], [0.161, 4.284, 23.834], [7.162, 8.09, 22.291], [3.545, 0.467, 17.175], [0.158, 6.723, 23.759], [5.404, 6.678, 21.813], [3.685, 2.743, 20.289], [8.885, 4.535, 19.715], [5.416, 9.208, 22.01], [1.911, 6.683, 21.809], [3.455, 8.151, 20.187], [5.358, 6.689, 18.551], [7.156, 1.465, 23.796], [0.163, 9.521, 23.825], [0.161, 1.464, 23.786], [6.676, 0.46, 16.606], [3.663, 8.091, 22.288], [7.156, 6.724, 23.767], [8.261, 7.046, 12.344], [1.94, 9.668, 17.962], [0.448, 5.326, 19.377], [1.82, 4.066, 17.737], [8.903, 6.68, 21.81], [7.166, 9.52, 23.83], [7.262, 2.665, 20.322], [7.262, 5.328, 20.313], [5.172, 9.645, 17.084], [1.91, 5.431, 23.398], [8.071, 9.164, 17.063], [7.156, 2.837, 22.322], [10.432, 2.913, 20.267], [1.89, 3.479, 19.63], [8.909, 5.431, 23.4], [3.947, 0.212, 19.304], [7.29, 8.32, 20.172], [5.414, 0.169, 23.414], [1.915, 1.427, 21.833], [0.234, 5.454, 17.199], [8.911, 9.208, 22.008], [1.914, 0.169, 23.411], [9.869, 5.699, 12.502], [8.755, 1.342, 19.704], [1.792, 10.4, 19.795], [7.07, 3.465, 16.3], [8.897, 7.968, 14.481], [4.972, 3.023, 14.687], [10.336, 7.438, 17.084], [7.899, 2.274, 11.123], [8.582, 1.392, 16.265], [10.447, 9.042, 12.735], [6.451, 7.266, 13.169], [2.009, 5.932, 13.277], [0.318, 1.486, 15.471], [9.111, 8.33, 18.92], [3.187, 5.202, 19.96], [1.103, 1.733, 13.583], [5.42, 8.851, 19.189], [5.984, 5.326, 16.8], [2.187, 6.8, 17.61], [1.824, 1.61, 18.853], [4.82, 9.212, 14.327], [8.187, 8.366, 10.962], [8.974, 3.107, 12.7], [1.086, 7.536, 14.601]]}, "run_times": ["melt and quench of 2 cells with the learned potential PET-MAD, 64 runs (164 atoms): 2,525 to 8,018 s each on 4 vCPUs (AMD EPYC, Intel Xeon).", "r²SCAN relaxation in VASP, 128 runs (164 atoms): 1,011 to 12,956 s each on 16 vCPUs (AMD EPYC, Intel Xeon).", "HSE06 single point in VASP, 4 runs (164 atoms): 1,352 to 2,880 s each on 16 vCPUs (AMD EPYC)."]}